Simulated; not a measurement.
{"material": "amorphous Zr₀.₆Ti₀.₄O₂ on GaN", "family": "amorphous insulators on GaN and silicon carbide", "design": {"channel": "GaN", "host": "Zr", "guest": "Ti", "share": 0.4, "nitrogen": 0}, "what": "one cell of amorphous Zr₀.₆Ti₀.₄O₂", "formula": "Ti14Zr21O70", "method": "Quenched from the melt with the learned potential PET-MAD, which also gave the vibrations, and relaxed with its cell in r²SCAN (our DFT code). The gap with vibrations is from one snapshot, so its difference from the gap at rest is noisy. A gap is at Γ. It passes over one filled level for every 20 anions, and up to as many empty ones that are spread over fewer than ten atoms. The optical permittivity is from r²SCAN in VASP.", "check_against_measurements": {"summary": "Barriers for holes were compared with 18 photoemission values from three groups, mostly of simple oxides on GaN. A change of insulator within one group's values was 0.63 eV off, against 1.03 eV for predicting no change, but among the metal oxides alone it was hardly better than predicting no change. Barriers for electrons failed the same check (1.6 eV off, no better than no change), and oxynitrides, the interface's own dipole and the other properties are unchecked.", "properties": {"barrier for holes": {"bar": "missed, with an error in a change of 0.63 eV, where 0.5 was allowed and predicting no change gives 1.03", "least_change_taken_as_resolved": "0.65 eV"}}, "failed": {"barrier for electrons": "an error in a change of 1.63 eV, against a bar of 0.50 and 1.60 for predicting no change"}}, "known_limit": "Against 12 measured cases on GaN and SiC, ten of this method's conduction edges were within about 0.8 eV, as often high as low. MgO's was about 3 eV too low, and that of an oxide of Al and Ti 1.5 eV too high. So a change in the barrier for electrons between insulators was no better than predicting none.", "caveats": ["By our own rule, a cell is partly crystallised if its cations' strongest Bragg peak is over half a perfect crystal's. Glassy ones have 0.15 to 0.4 of it, and some lie between.", "The hybrid's gaps of these glasses can miss those of real films by about 2 eV either way. Silica's is 9.9 eV against a measured 8.9 (Afanas'ev and Stesmans, 2000), and MgO's barriers on GaN are 2.3 eV for holes and 0.1 for electrons, against a measured 1.2 and 2.8 (Supardan and colleagues, 2019)."], "quench_ps": 14.1, "partly_crystallised": false, "density_g_cm3": 4.721, "optical_permittivity_zz": 4.894, "gap_ev": {"r2scan": 3.614, "hse06": 4.804, "dielectric_dependent_pbe0": 5.132, "dielectric_dependent_pbe0_with_vibrations": 4.858}, "cations": {"Ti": {"anions_around": 5.429, "median_bond_angstrom": 1.946}, "Zr": {"anions_around": 6.619, "median_bond_angstrom": 2.125}}, "largest_force_left_ev_angstrom": 0.029, "structure_from_learned_potential": {"lattice_angstrom": [[11.151, 0.0, 0.0], [0.0, 11.151, 0.0], [0.0, 0.0, 11.151]], "sites_fractional": [["O", 0.4456, 0.2595, 0.5992], ["Ti", 0.1935, 0.5576, 0.0626], ["Zr", 0.0602, 0.8979, 0.3443], ["O", 0.6176, 0.0043, 0.9473], ["Ti", 0.3186, 0.8033, 0.1607], ["O", 0.9357, 0.9828, 0.456], ["O", 0.9112, 0.2792, 0.913], ["Ti", 0.2912, 0.8732, 0.5652], ["O", 0.1418, 0.0671, 0.3747], ["O", 0.266, 0.1544, 0.179], ["Zr", 0.4325, 0.0101, 0.9173], ["O", 0.348, 0.6294, 0.9578], ["O", 0.094, 0.4595, 0.1472], ["Zr", 0.7715, 0.6371, 0.0213], ["O", 0.8834, 0.7847, 0.9164], ["O", 0.3236, 0.9499, 0.7571], ["O", 0.8776, 0.4017, 0.6039], ["O", 0.398, 0.3673, 0.8382], ["O", 0.2589, 0.0794, 0.9341], ["Zr", 0.1005, 0.3612, 0.3442], ["O", 0.7201, 0.2159, 0.7587], ["O", 0.2382, 0.8658, 0.4135], ["Zr", 0.5961, 0.8217, 0.2256], ["O", 0.9637, 0.9709, 0.2003], ["O", 0.7015, 0.4184, 0.3879], ["O", 0.2247, 0.4737, 0.6468], ["O", 0.4809, 0.1266, 0.7813], ["Zr", 0.411, 0.2786, 0.1778], ["O", 0.2551, 0.6417, 0.1915], ["O", 0.0909, 0.6859, 0.0347], ["O", 0.1192, 0.2667, 0.4932], ["Zr", 0.0212, 0.6538, 0.8558], ["Zr", 0.4719, 0.4984, 0.9487], ["Zr", 0.6858, 0.8527, 0.8693], ["O", 0.8224, 0.3066, 0.1413], ["O", 0.0586, 0.4991, 0.4444], ["O", 0.5993, 0.2632, 0.1479], ["O", 0.6559, 0.7837, 0.0603], ["Zr", 0.0537, 0.1056, 0.5426], ["O", 0.4602, 0.8317, 0.562], ["Zr", 0.957, 0.3758, 0.0477], ["O", 0.4598, 0.7023, 0.2315], ["O", 0.9203, 0.3185, 0.3566], ["O", 0.6742, 0.2095, 0.4824], ["O", 0.1506, 0.2886, 0.9661], ["O", 0.8782, 0.1738, 0.5538], ["Zr", 0.1429, 0.0001, 0.8056], ["Ti", 0.8146, 0.3231, 0.4731], ["O", 0.3647, 0.4267, 0.0757], ["O", 0.8329, 0.536, 0.1811], ["Zr", 0.3694, 0.5511, 0.3161], ["Ti", 0.8623, 0.6748, 0.2786], ["O", 0.1271, 0.8215, 0.8558], ["O", 0.1519, 0.5184, 0.8919], ["Zr", 0.5369, 0.3384, 0.4524], ["Zr", 0.688, 0.4141, 0.2034], ["O", 0.6159, 0.4217, 0.6201], ["Ti", 0.6308, 0.103, 0.0872], ["O", 0.4561, 0.6035, 0.7407], ["O", 0.661, 0.6751, 0.5969], ["Zr", 0.2151, 0.359, 0.8069], ["Zr", 0.3196, 0.0516, 0.3388], ["O", 0.443, 0.4976, 0.4884], ["O", 0.6959, 0.904, 0.7], ["O", 0.4036, 0.9203, 0.2439], ["Zr", 0.0159, 0.8592, 0.0532], ["Ti", 0.8904, 0.1267, 0.1749], ["O", 0.2763, 0.3948, 0.2986], ["O", 0.9057, 0.5361, 0.9458], ["Ti", 0.776, 0.0631, 0.4535], ["O", 0.4331, 0.2002, 0.3472], ["O", 0.0322, 0.218, 0.1529], ["Zr", 0.894, 0.2483, 0.7432], ["Ti", 0.1573, 0.1498, 0.049], ["O", 0.9827, 0.7366, 0.3636], ["Ti", 0.6172, 0.5687, 0.7126], ["Ti", 0.6205, 0.8335, 0.5735], ["Ti", 0.0408, 0.4717, 0.6052], ["O", 0.1452, 0.9571, 0.6156], ["O", 0.0519, 0.3523, 0.728], ["O", 0.271, 0.7297, 0.6645], ["O", 0.798, 0.0888, 0.0546], ["Ti", 0.3312, 0.5809, 0.5873], ["O", 0.3472, 0.8575, 0.0092], ["O", 0.2752, 0.6322, 0.448], ["Zr", 0.3462, 0.7578, 0.8301], ["O", 0.0038, 0.0994, 0.732], ["O", 0.6744, 0.9323, 0.4501], ["O", 0.7131, 0.7221, 0.3184], ["O", 0.1621, 0.8667, 0.1796], ["Ti", 0.3691, 0.1274, 0.6599], ["O", 0.6859, 0.6636, 0.8482], ["O", 0.3556, 0.0374, 0.5208], ["O", 0.0076, 0.608, 0.6847], ["O", 0.6229, 0.526, 0.0687], ["O", 0.5055, 0.8349, 0.8426], ["O", 0.6168, 0.9985, 0.2019], ["O", 0.7941, 0.1142, 0.306], ["Zr", 0.5678, 0.2974, 0.7478], ["O", 0.6168, 0.444, 0.845], ["O", 0.2305, 0.1827, 0.7189], ["O", 0.4609, 0.1349, 0.0489], ["O", 0.8795, 0.7546, 0.1397], ["O", 0.5066, 0.4203, 0.2786], ["O", 0.0514, 0.0245, 0.9812]]}, "structure_after_r2scan": {"lattice_angstrom": [[11.072, 0.482, 0.631], [0.482, 10.666, -0.113], [0.631, -0.113, 11.096]], "sites_fractional": [["O", 0.4256, 0.2529, 0.5933], ["Ti", 0.1787, 0.5784, 0.0837], ["Zr", 0.0616, 0.8829, 0.3413], ["O", 0.6468, 0.9902, 0.9159], ["Ti", 0.3432, 0.7958, 0.1414], ["O", 0.9381, 0.9661, 0.4824], ["O", 0.8613, 0.3303, 0.9385], ["Ti", 0.2884, 0.8419, 0.556], ["O", 0.1227, 0.073, 0.3798], ["O", 0.2624, 0.1611, 0.1788], ["Zr", 0.4514, 0.0164, 0.9015], ["O", 0.3665, 0.658, 0.9933], ["O", 0.0672, 0.4893, 0.1738], ["Zr", 0.7556, 0.6447, 0.0058], ["O", 0.856, 0.8032, 0.9131], ["O", 0.3292, 0.9476, 0.7533], ["O", 0.8685, 0.4382, 0.6662], ["O", 0.4146, 0.3461, 0.8236], ["O", 0.2712, 0.1386, 0.9136], ["Zr", 0.0895, 0.3804, 0.3557], ["O", 0.7171, 0.1922, 0.7856], ["O", 0.2323, 0.8582, 0.4084], ["Zr", 0.6042, 0.8359, 0.2293], ["O", 0.9682, 0.9626, 0.2105], ["O", 0.672, 0.3448, 0.3552], ["O", 0.2319, 0.4593, 0.6657], ["O", 0.4994, 0.0978, 0.7413], ["Zr", 0.4041, 0.28, 0.1639], ["O", 0.2468, 0.6567, 0.2092], ["O", 0.0784, 0.7183, 0.056], ["O", 0.0855, 0.2865, 0.514], ["Zr", 0.0493, 0.6601, 0.8598], ["Zr", 0.4717, 0.4916, 0.9286], ["Zr", 0.7099, 0.8431, 0.7986], ["O", 0.8129, 0.2874, 0.1598], ["O", 0.0862, 0.5205, 0.4682], ["O", 0.5973, 0.2721, 0.0912], ["O", 0.6191, 0.7786, 0.0622], ["Zr", 0.0416, 0.1049, 0.5538], ["O", 0.4788, 0.8014, 0.5436], ["Zr", 0.947, 0.3901, 0.0714], ["O", 0.4605, 0.6935, 0.2478], ["O", 0.8956, 0.4003, 0.3864], ["O", 0.6448, 0.1697, 0.5255], ["O", 0.1168, 0.3121, 0.9856], ["O", 0.8677, 0.1946, 0.5739], ["Zr", 0.1464, 0.0158, 0.8082], ["Ti", 0.7896, 0.3077, 0.4645], ["O", 0.3491, 0.4197, 0.0571], ["O", 0.8047, 0.5314, 0.166], ["Zr", 0.3557, 0.5675, 0.3332], ["Ti", 0.8456, 0.6667, 0.273], ["O", 0.0834, 0.8487, 0.8667], ["O", 0.1865, 0.5345, 0.9071], ["Zr", 0.5088, 0.3013, 0.4321], ["Zr", 0.6615, 0.4113, 0.1805], ["O", 0.663, 0.396, 0.5842], ["Ti", 0.6551, 0.0973, 0.0526], ["O", 0.4423, 0.5881, 0.7596], ["O", 0.6984, 0.6614, 0.5988], ["Zr", 0.2223, 0.3348, 0.8225], ["Zr", 0.3034, 0.0337, 0.3224], ["O", 0.4356, 0.4781, 0.4896], ["O", 0.7185, 0.9112, 0.6254], ["O", 0.4307, 0.9186, 0.2207], ["Zr", 0.958, 0.8936, 0.0338], ["Ti", 0.8906, 0.1334, 0.201], ["O", 0.2655, 0.4037, 0.298], ["O", 0.9317, 0.5584, 0.9617], ["Ti", 0.7625, 0.0317, 0.4939], ["O", 0.4239, 0.1847, 0.3296], ["O", 0.0264, 0.2283, 0.1828], ["Zr", 0.8766, 0.2685, 0.7735], ["Ti", 0.1617, 0.1598, 0.0574], ["O", 0.9661, 0.7275, 0.3403], ["Ti", 0.7166, 0.5227, 0.6931], ["Ti", 0.638, 0.794, 0.5171], ["Ti", 0.054, 0.4646, 0.6251], ["O", 0.147, 0.9473, 0.6241], ["O", 0.0551, 0.3559, 0.7614], ["O", 0.2621, 0.7262, 0.7007], ["O", 0.8337, 0.0569, 0.0543], ["Ti", 0.3448, 0.5665, 0.6251], ["O", 0.3472, 0.8881, 0.9883], ["O", 0.2959, 0.6634, 0.4943], ["Zr", 0.3685, 0.7616, 0.8342], ["O", 0.9945, 0.1097, 0.7519], ["O", 0.6816, 0.9307, 0.4051], ["O", 0.6911, 0.7031, 0.3537], ["O", 0.2109, 0.904, 0.1981], ["Ti", 0.3732, 0.1005, 0.6399], ["O", 0.7211, 0.6498, 0.8269], ["O", 0.3568, 0.0121, 0.5006], ["O", 0.0159, 0.6189, 0.6963], ["O", 0.615, 0.5226, 0.0357], ["O", 0.531, 0.8321, 0.8111], ["O", 0.638, 0.0165, 0.1867], ["O", 0.825, 0.1431, 0.3573], ["Zr", 0.5784, 0.2702, 0.7122], ["O", 0.6296, 0.4301, 0.809], ["O", 0.2235, 0.1714, 0.7], ["O", 0.4719, 0.1212, 0.0432], ["O", 0.8233, 0.7745, 0.1528], ["O", 0.4867, 0.4189, 0.2645], ["O", 0.0718, 0.043, 0.9963]]}, "run_times": ["r²SCAN and HSE06 on the channel's crystal in our DFT code (4 atoms): 11 s on 16 vCPUs (Intel Xeon).", "melt, quench and vibrations of the glass with PET-MAD, 6 runs (105 atoms): 2,204 to 2,506 s each on 4 vCPUs (AMD EPYC).", "r²SCAN relaxation of the glass in our DFT code, 6 runs (105 atoms): 229 to 558 s each on 16 vCPUs (AMD EPYC).", "levels of the glass in our DFT code, once with HSE06 and twice with dielectric-dependent PBE0, 6 runs (105 atoms): 241 to 384 s each on 16 vCPUs (AMD EPYC).", "melt and quench of the insulator on the channel with PET-MAD, 10 runs (282 atoms): 758 to 1,678 s each on 16 vCPUs (AMD EPYC, Intel Xeon).", "r²SCAN relaxation of the stack in our DFT code, 10 runs (372 atoms): 337 to 527 s each on 16 vCPUs (AMD EPYC, Intel Xeon)."]}